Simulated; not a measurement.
{"formula": "ThAs", "space_group": "Fm-3m", "property": "surface energy and work function", "of": {"face": "(1 0 0)", "termination": "ThAs, with ThAs at 3.00 Å beneath it as cut"}, "method": {"name": "r²SCAN+rVV10 on a slab", "program": "dft", "known_error": "In our r²SCAN tests, work functions were 0.2 eV too low on average and up to 0.7 (37 faces of 16 crystals), and five elements' mean surface energies within 21% of measurement; compounds' are untested."}, "notes": ["The surface stress is rough: in our test on one face of a metal, it went from 0.8 to 1.9 N/m with the mesh and the thickness.", "The cut breaks 11.1 Th–As (3.00 Å) bonds per nm², for the two new faces together.", "The slab is bare and stoichiometric. A learned potential (PET-OMat) chose its cut and starting positions, from which r²SCAN+rVV10 relaxed it. A reconstruction may have been missed, and no other thickness was tried.", "The values leave out spin–orbit coupling."], "values": {"surface_energy_J_per_m2": 1.05, "work_function_eV": 3.11, "tensile_surface_stress_averaged_over_directions_N_per_m": 1.9, "outer_atoms_move_out_from_slab_middle_A": {"Th": -0.16, "As": 0.15}}, "structure": {"cell": {"a": 5.992}, "sites": [["Th", "4a", 0, 0, 0], ["As", "4b", 0.5, 0.5, 0.5]], "relaxed_in": "r²SCAN+rVV10", "starting_structure": "a measured one from the Crystallography Open Database", "slab": {"atoms": 10, "thickness_A": 15.0, "surface_cell": {"a": 4.24, "b": 4.24, "gamma": 90.0}}}, "ground_state": {"method": "r²SCAN+rVV10", "program": "dft", "energy_above_hull_meV_per_atom": 0, "magnetic_order": "none"}, "run_times": {"this_property": ["The learned potential PET-OMat, first guess at the structure, which DFT may not use (2 atoms): 7 s on 4 vCPUs (Intel Xeon).", "The learned potential PET-OMat, screening and relaxations of candidate slabs, 3 runs (at most 112 atoms): from 20 s (1 face) to 29 s (7 faces) on 16 vCPUs (AMD EPYC), summing to 69 s.", "r²SCAN+rVV10 relaxation in a fixed cell, 6 runs (cell with vacuum): from 10 s (8 atoms, 81 k-points, 4 steps) to 64 s (28 atoms, 35 k-points, 5 steps) on 16 vCPUs (AMD EPYC), summing to 2.6 min.", "r²SCAN+rVV10 single point, 7 runs: from 20 s (2 atoms, 3,211 k-points) to 83 s (4 atoms, 1,976 k-points) on 4 vCPUs (AMD EPYC), summing to 4.9 min.", "r²SCAN+rVV10 single point, 4 runs (cell with vacuum): from 20 s (14 atoms, 130 k-points) to 49 s (28 atoms, 70 k-points) on 16 vCPUs (AMD EPYC), summing to 2.4 min.", "Together these used 2.0 vCPU-hours.", "These runs were for 6 cuts of its faces together."]}}